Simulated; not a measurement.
{"formula": "V3C2", "space_group": "R-3c", "property": "orbital make-up of the electronic states", "method": {"name": "r²SCAN, with Löwdin's projections of the states", "program": "our DFT code", "known_error": "In our tests on 61 crystals, our DFT code and VASP agreed within 0.05 eV on a centre and 1 point on a share nine times in ten, but another choice of orbitals often changes a share by 10 to 60% of itself, and typically moves a centre by 0.1 eV, or by 0.3 for an early metal's d and 0.7 for a metal's p."}, "notes": ["Our DFT code projects the states on free atoms' orbitals, made orthogonal by Löwdin's method, and our own script averages over energy, so counts and shares are approximate.", "A shell's centre is the mean energy of the middle 80% of its filled states, over all its element's atoms, and its marks are the means around their 10% and 90% points. Its count includes its share of the bonds, so a formally empty shell has one too.", "Energies are from the Fermi level, and states are counted down to −17 eV. A shell may have gaps between its marks, so its centre is a mean and needn't be a level. Weight in a distant band can pull a mark far out, and the centre too.", "Densities of states are of both spins, and are converged to about 5%, except beside narrow peaks and in dips. Those at the Fermi level are averaged over about 0.1 eV, so beside a steep edge they take in its tail.", "The rest of the states lies in shells that aren't named, such as most elements' outer s, or in no orbital, as between the atoms. Most metals' empty p shells aren't projected on, so their neighbours' counts and shares take in part of that weight."], "caution": "The crystal's structure or ground state is in some doubt; see the notes after the results.", "values": {"filled_shells": {"V 3d": {"electrons_per_atom": 3.9, "centre_eV": -2.76, "lower_mark_eV": -6.9, "upper_mark_eV": -0.6}, "C 2p": {"electrons_per_atom": 3.3, "centre_eV": -4.53, "lower_mark_eV": -6.2, "upper_mark_eV": -2.8}}, "states_at_the_fermi_level_per_eV_per_atom": 0.71, "mean_states_per_eV_per_atom_in_ranges_from_the_fermi_level": {"−1.5 to 0 eV": 0.54, "−0.3 to 0 eV": 0.51, "0 to 0.3 eV": 0.66, "0 to 1.5 eV": 0.88}, "shares_at_the_fermi_level_percent": {"V 3d": 90, "C 2p": 7, "the rest": 3}, "states_at_the_fermi_level_per_eV_per_atom_of_its_element": {"V 3d": 1.06, "C 2p": 0.12}}, "structure": {"cell": {"a": 5.06, "c": 13.755}, "sites": [["V", "18e", 0.321, 0, 0.25], ["C", "12c", 0, 0, 0.157]], "relaxed_in": "r²SCAN", "starting_structure": "a calculated one from the Alexandria database"}, "ground_state": {"method": "r²SCAN", "program": "our DFT code", "energy_above_hull_meV_per_atom": 53, "magnetic_order": "none"}, "notes_on_the_results": {"notes": ["Within 1.5 eV of the Fermi level the density of states, per eV and atom and averaged over about 0.1 eV, is highest (1.33) at the upper end of that range. Within 1.5 eV of the Fermi level it is lowest (0.26) at −0.40 eV.", "The remaining notes are on the crystal's structure and ground state.", "Another structure of this formula, one built by analogy with a form of Cr₃C₂, in space group Cmcm, lies 26 meV per atom below the crystal."]}, "run_times": {"this_property": ["Our DFT code, r²SCAN single point with density of states (10 atoms, 9×9×9 k-mesh, 16×16×16 k-mesh for the density of states): 15 s on 16 vCPUs (AMD EPYC)."]}}